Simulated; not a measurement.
{"formula": "Ba2NbF8", "space_group": "Cm", "property": "refractive index and optical absorption", "method": {"name": "r²SCAN by independent particles, moved to HSE06's gap, without excitons, local fields, phonons or spin–orbit coupling", "program": "dft", "known_error": "We have no test on magnets, and in our tests on 54 other crystals with direct gaps over 1.2 eV, it missed the refractive index measured below the gap by 3% on average."}, "notes": ["The onsets share the error of HSE06's gap. In our one test on a magnet of a 4d or 5d metal HSE06's gap was about 2 eV wider than the measured one, and in 44 magnetic insulators of 3d metals it missed by 0.7 eV on average.", "The remaining notes are on the crystal's structure and ground state.", "r²SCAN can choose the wrong magnetic order, or give one to a crystal that really has none."], "caution": "Some of these results are doubtful; see the notes after them.", "values": {"refractive_index_at_long_wavelengths": 1.58, "electronic_permittivity": 2.51, "refractive_index_at_589_nm": 1.6, "refractive_index_at_589_nm_by_polarisation": {"at 59° from a": 1.59, "along b": 1.6, "at 25° from c": 1.61}, "birefringence_at_long_wavelengths": 0.012, "birefringence_at_589_nm": 0.016, "abbe_number": null, "onset_of_direct_absorption_at_1_per_μm_eV": 3.76, "onset_above_band_gap_eV": 1.46, "onset_of_direct_absorption_at_10_per_μm_eV": 3.8, "direct_absorption_at_589_nm_per_μm": 0, "efficiency_of_an_ideal_solar_cell_0.5_μm_thick_by_direct_absorption_percent": 0.6}, "structure": {"cell": {"a": 6.383, "b": 15.498, "c": 4.175, "beta": 124.74}, "sites": [["Ba", "4b", 0, 0.165, 0], ["Nb", "2a", 0.4882, 0, 0.0514], ["F", "2a", 0.1749, 0, 0.0623], ["F", "2a", 0.6073, 0, 0.6645], ["F", "4b", 0.2689, 0.4139, 0.3122], ["F", "4b", 0.2888, 0.1034, 0.7391], ["F", "4b", 0.5002, 0.2312, 0.4941]], "relaxed_in": "r²SCAN", "starting_structure": "a calculated one from the Alexandria database"}, "ground_state": {"method": "r²SCAN", "program": "dft", "energy_above_hull_meV_per_atom": 55, "magnetic_order": "antiferromagnetic"}, "notes_on_the_results": {"notes": ["Every transition is moved up by 1.55 eV, which makes the least direct gap 2.33 eV, as in HSE06. The band gap in HSE06 is 2.30 eV, and without phonons nothing is absorbed between the two.", "The transition across r²SCAN's least direct gap is forbidden or nearly so: its Kane energy 2|p|²/m is under 0.01 eV. No transition at that point up to 3.0 eV higher has a mean Kane energy of 1 eV.", "Direct absorption that is under 1 per μm, but can still matter in a thick piece, begins at the least direct gap of 2.33 eV.", "Some polarisation reaches 1 per μm at 3.75 eV, and each has done so by 6.34 eV. But they don't all reach it at once until 6.77 eV.", "Up to 9 eV, the mean ε₂, smoothed, has peaks of 0.39 at 3.8 eV and 1.2 at 8.5 eV.", "The mean index rises by 0.0086 from 656 to 486 nm, for an Abbe number of 69.3, which doesn't count, since the crystal absorbs at or near those wavelengths.", "Sunlight (AM1.5G) offers 8.9 mA/cm² above the band gap of 2.30 eV, of which a film 500 nm thick on a mirror, with no reflection at its front, absorbs 0.3. With only the radiative loss of a perfect absorber with that gap, a film's efficiency would be 0.6%. That is as uncertain as the absorption near the edge.", "The shift exceeds the gap that it corrects, so the strength of the absorption near the edge is uncertain. Where that absorption is strong, the index is uncertain too, even at long wavelengths. In a magnet one shift for all transitions is crude, and those within an ion's own shell, which colour many such crystals, are missing.", "The remaining notes are on the crystal's structure and ground state.", "Without a U, the gap in r²SCAN of a compound with moments on an open d shell can be several times too narrow."]}, "run_times": {"this_property": ["HSE06 single point with band energies (22 atoms, 24 k-points, bands at 5 k-points, spin-polarised): 2.0 min on 16 vCPUs (AMD EPYC).", "r²SCAN single point with independent-particle optics, 2 runs (22 atoms, 144 k-points, spin-polarised): 2.3 min (1 k-point for the optics, 59 empty bands) and 1.9 h (101 empty bands) on 16 vCPUs (AMD EPYC).", "Together these used 31 vCPU-hours."]}}